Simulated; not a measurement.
{"series": "Sr through openings in monolayer 1H-MoTe₂", "what_changes": "the opening", "about": "These values are gathered from the members' own records, and the series may have further members that aren't given here. A pair of members is compared in the methods that have both. The methods disagree on it if two put it in opposite orders, each by more than any stated margin, and it's otherwise too close to tell if one is within that margin. Signs are counted likewise. A percentage is null where the mean size is within the margin. Agreement between methods doesn't show that they're right.", "quantities": [{"quantity": "the barrier for one neutral atom to pass through, from where it lands on the upper face (0 where it falls into the opening; a low one can hide a deep trap, as it leaves out the energy to get away), in eV", "methods_and_checks": ["Plane-wave PAW DFT in our DFT code, on a neutral, free-standing sheet. r²SCAN+rVV10 (in TaS₂ and NbS₂, rev-vdW-DF2) relaxed the minima and paths, which the learned potential PET-MAD-S 1.6 proposed, and the other functionals are single points at its structures. The barriers are unchecked, as we found no measured one for a metal's passage through a known opening. Against related measurements, mostly on supported sheets or bulk crystals, r²SCAN+rVV10 missed two of our marks. Taking a top under the free atom's energy plus 0.3 eV as passable, it gave 4 of 5 reported outcomes (3 of them inferred with DFT's help), but not the only one that was blocked, Au at bilayer silica. For K on graphene it gave a binding 46% (0.46 eV) stronger, and a height just over 7% lower, than those on graphite, against marks of 25% and 7%. It met our marks on 6 bond lengths in graphene's holes (1.2% off on average; 4 are EXAFS fits of N-doped carbon powders) and on adatoms' sites and magnetism (5 of 6 right, but not Co's site). The search can miss a lower path or minimum. A second one, with other random starts and twice the effort, moved 5 of 58 random cases' barriers by over 0.1 eV: one down by 0.4 eV (53%), and four up by 8 to 14%. Another learned potential led DFT to a barrier over 0.1 eV lower in 2 of 27 (by 4 to 5%), and to such a deeper minimum in 1 of 28 (by 7% of its binding). Cells about twice as large moved 10 barriers by 0.05 eV on average (1.5% of their mean, but 45% of the smallest), and their binding energies by up to 7%, though the cases that depend most on the k-mesh weren't among them. In 4 cases VASP, on the same structures, differed by up to 0.02 eV in the barrier (at most 8%) and up to 0.13 eV in the binding energy (29% of that one)."], "members": [{"member": "O in place of one Te of the upper face", "r²SCAN+rVV10": 3.72, "HSE06+rVV10": 3.91, "rev-vdW-DF2": 3.53, "RPBE": 2.81}, {"member": "no defect", "note": "In r²SCAN+rVV10 the cell's moment is 2 μB at the upper landing and 0 at the top, so the barrier assumes that the spin changes freely on the way.", "r²SCAN+rVV10": 2.94, "HSE06+rVV10": 2.6, "rev-vdW-DF2": 2.98, "RPBE": 3.13}, {"member": "one Mo vacancy", "note": "A trap lies on the path, out of which the atom has to climb about 2.3 eV in r²SCAN+rVV10, more than the barrier from above. In r²SCAN+rVV10 the opening holds the atom 2.9 eV more tightly than the perfect sheet does, so getting away costs more than passing.", "r²SCAN+rVV10": 1.24, "HSE06+rVV10": 1.12, "rev-vdW-DF2": 1.25, "RPBE": 1.3}, {"member": "one Te vacancy in the upper face", "note": "On the way from below the atom meets a trap, out of which it has to climb about 4.6 eV in r²SCAN+rVV10, more than the barrier from that side. In r²SCAN+rVV10 the cell's moment is 2 μB at the upper landing and 0 at the top, so the barrier assumes that the spin changes freely on the way.", "r²SCAN+rVV10": 4.66, "HSE06+rVV10": 4.47, "rev-vdW-DF2": 4.64, "RPBE": 4.52}, {"member": "two Te vacancies, one in each face and as close as they can be", "note": "In r²SCAN+rVV10 the opening holds the atom 2.7 eV more tightly than the perfect sheet does, so getting away costs more than passing.", "r²SCAN+rVV10": 1.27, "HSE06+rVV10": 0.53, "rev-vdW-DF2": 1.87, "RPBE": 1.76}], "agreement": {"margin": 0.1, "all methods": {"on_each_member's_sign": {"agree": 5, "disagree": 0}, "on_each_pair's_order": {"agree": 8, "disagree": 2}}, "HSE06+rVV10 against r²SCAN+rVV10": {"on_each_member's_sign": {"agree": 5, "disagree": 0}, "on_each_pair's_order": {"agree": 9, "disagree": 0, "too_close_to_tell": 1}, "mean_difference": -0.24, "mean_absolute_difference_as_percent_of_the_mean_size": 11.4, "mean_absolute_difference_in_changes_between_members_as_percent_of_their_mean_size": 22.4}, "rev-vdW-DF2 against r²SCAN+rVV10": {"on_each_member's_sign": {"agree": 5, "disagree": 0}, "on_each_pair's_order": {"agree": 9, "disagree": 0, "too_close_to_tell": 1}, "mean_difference": 0.088, "mean_absolute_difference_as_percent_of_the_mean_size": 6.2, "mean_absolute_difference_in_changes_between_members_as_percent_of_their_mean_size": 17.7}, "RPBE against r²SCAN+rVV10": {"on_each_member's_sign": {"agree": 5, "disagree": 0}, "on_each_pair's_order": {"agree": 8, "disagree": 1, "too_close_to_tell": 1}, "mean_difference": -0.062, "mean_absolute_difference_as_percent_of_the_mean_size": 12.9, "mean_absolute_difference_in_changes_between_members_as_percent_of_their_mean_size": 33.7}}}, {"quantity": "the atom's binding energy in the deepest minimum that was found at the opening with the sheet's atoms in their places, from the free atom (positive where it binds), in eV", "methods_and_checks": ["Plane-wave PAW DFT in our DFT code, on a neutral, free-standing sheet. r²SCAN+rVV10 (in TaS₂ and NbS₂, rev-vdW-DF2) relaxed the minima and paths, which the learned potential PET-MAD-S 1.6 proposed, and the other functionals are single points at its structures. The barriers are unchecked, as we found no measured one for a metal's passage through a known opening. Against related measurements, mostly on supported sheets or bulk crystals, r²SCAN+rVV10 missed two of our marks. Taking a top under the free atom's energy plus 0.3 eV as passable, it gave 4 of 5 reported outcomes (3 of them inferred with DFT's help), but not the only one that was blocked, Au at bilayer silica. For K on graphene it gave a binding 46% (0.46 eV) stronger, and a height just over 7% lower, than those on graphite, against marks of 25% and 7%. It met our marks on 6 bond lengths in graphene's holes (1.2% off on average; 4 are EXAFS fits of N-doped carbon powders) and on adatoms' sites and magnetism (5 of 6 right, but not Co's site). The search can miss a lower path or minimum. A second one, with other random starts and twice the effort, moved 5 of 58 random cases' barriers by over 0.1 eV: one down by 0.4 eV (53%), and four up by 8 to 14%. Another learned potential led DFT to a barrier over 0.1 eV lower in 2 of 27 (by 4 to 5%), and to such a deeper minimum in 1 of 28 (by 7% of its binding). Cells about twice as large moved 10 barriers by 0.05 eV on average (1.5% of their mean, but 45% of the smallest), and their binding energies by up to 7%, though the cases that depend most on the k-mesh weren't among them. In 4 cases VASP, on the same structures, differed by up to 0.02 eV in the barrier (at most 8%) and up to 0.13 eV in the binding energy (29% of that one)."], "members": [{"member": "O in place of one Te of the upper face", "r²SCAN+rVV10": 3.15, "HSE06+rVV10": 3.35, "rev-vdW-DF2": 2.39, "RPBE": 1.69}, {"member": "no defect", "r²SCAN+rVV10": 1.42, "HSE06+rVV10": 1.49, "rev-vdW-DF2": 0.93, "RPBE": 0.42}, {"member": "one Mo vacancy", "r²SCAN+rVV10": 4.29, "HSE06+rVV10": 4.36, "rev-vdW-DF2": 3.7, "RPBE": 3.06}, {"member": "one Te vacancy in the upper face", "r²SCAN+rVV10": 4.1, "HSE06+rVV10": 4.29, "rev-vdW-DF2": 3.32, "RPBE": 2.77}, {"member": "two Te vacancies, one in each face and as close as they can be", "note": "In its deepest minimum the guest has opened a bond of the sheet, and pushed one Mo 2.0 Å from its site. That minimum still counts, as each atom keeps at least half of its bonds.", "r²SCAN+rVV10": 4.14, "HSE06+rVV10": 5.43, "rev-vdW-DF2": 3.34, "RPBE": 2.6}], "agreement": {"margin": 0.1, "all methods": {"on_each_member's_sign": {"agree": 5, "disagree": 0}, "on_each_pair's_order": {"agree": 7, "disagree": 2, "too_close_to_tell": 1}}, "HSE06+rVV10 against r²SCAN+rVV10": {"on_each_member's_sign": {"agree": 5, "disagree": 0}, "on_each_pair's_order": {"agree": 7, "disagree": 1, "too_close_to_tell": 2}, "mean_difference": 0.364, "mean_absolute_difference_as_percent_of_the_mean_size": 10.6, "mean_absolute_difference_in_changes_between_members_as_percent_of_their_mean_size": 38.2}, "rev-vdW-DF2 against r²SCAN+rVV10": {"on_each_member's_sign": {"agree": 5, "disagree": 0}, "on_each_pair's_order": {"agree": 9, "disagree": 0, "too_close_to_tell": 1}, "mean_difference": -0.684, "mean_absolute_difference_as_percent_of_the_mean_size": 20.0, "mean_absolute_difference_in_changes_between_members_as_percent_of_their_mean_size": 12.0}, "RPBE against r²SCAN+rVV10": {"on_each_member's_sign": {"agree": 5, "disagree": 0}, "on_each_pair's_order": {"agree": 9, "disagree": 0, "too_close_to_tell": 1}, "mean_difference": -1.31, "mean_absolute_difference_as_percent_of_the_mean_size": 38.4, "mean_absolute_difference_in_changes_between_members_as_percent_of_their_mean_size": 19.5}}}]}